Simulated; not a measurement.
{"formula": "RbO3", "space_group": "P2_1/c", "property": "electric field gradients and quadrupole couplings", "method": {"name": "r²SCAN", "program": "dft", "known_error": "In our tests on 74 crystals, none a known magnet or with a U, 83 quadrupole couplings lay typically 10% from the measured ones, but small ones can be far off, and in four salts with nearly degenerate d orbitals Fe's Mössbauer splittings were mostly 1.6 to 3 times too large."}, "notes": ["The gradients are for atoms at rest. Vzz is the tensor's principal value of largest size. A coupling is the size of eQVzz/h, for the isotope's tabulated quadrupole moment Q (Stone, IAEA, INDC(NDS)-0833, 2021). A site's number counts its element's sites in the structure's order.", "The gradients are those of the magnetic state, whose order, uneven filling of the orbitals or slight distortion can give a site a gradient or an asymmetry that the structure's symmetry forbids. Where it makes a site's atoms differ, the largest is given. An NQR line leaves out the hyperfine field of that order, which would split it.", "The remaining notes are on the crystal's structure and ground state.", "r²SCAN can choose the wrong magnetic order, or give one to a crystal that really has none."], "caution": "The crystal's structure or ground state is in some doubt; see the notes after the results.", "structure": {"cell": {"a": 6.426, "b": 5.964, "c": 8.756, "beta": 122.49}, "sites": [["Rb", "4e", 0.2267, 0.2443, 0.0851], ["O", "4e", 0.0955, 0.5627, 0.7901], ["O", "4e", 0.2828, 0.7057, 0.8885], ["O", "4e", 0.3201, 0.7493, 0.5525]], "relaxed_in": "r²SCAN", "starting_structure": "a calculated one from the Materials Project"}, "values": {"sites": {"Rb": {"Vzz_1e21_V_per_m2": -2.29, "asymmetry": 0.36, "Vzz_axis": "at 21° to its shortest bond (to O)", "isotope": "87Rb", "quadrupole_coupling_size_MHz": 7.39, "highest_NQR_line_MHz": 3.77}, "O1": {"Vzz_1e21_V_per_m2": 29.0, "asymmetry": 0.47, "isotope": "17O", "quadrupole_coupling_size_MHz": 18.0, "highest_NQR_line_MHz": 5.18}, "O2": {"Vzz_1e21_V_per_m2": 18.7, "asymmetry": 0.67, "isotope": "17O", "quadrupole_coupling_size_MHz": 11.6, "highest_NQR_line_MHz": 3.23}, "O3": {"Vzz_1e21_V_per_m2": 29.1, "asymmetry": 0.45, "isotope": "17O", "quadrupole_coupling_size_MHz": 18.0, "highest_NQR_line_MHz": 5.22}}}, "ground_state": {"method": "r²SCAN", "program": "dft", "energy_above_hull_meV_per_atom": 42, "magnetic_order": "antiferromagnetic"}, "notes_on_the_results": {"notes": ["The remaining notes are on the crystal's structure and ground state.", "Where a spin is spread over several atoms, as here, the gap in r²SCAN was typically about half of HSE06's in our tests."]}, "run_times": {"this_property": ["r²SCAN single point with electric field gradients (16 atoms, 150 k-points, spin-polarised): 35 s on 16 vCPUs (AMD EPYC)."]}}